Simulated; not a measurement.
{"material": "amorphous SiO₂/largely crystalline HfO₂ with an oxide layer of 75% Mo and 25% Dy", "family": "dipole layers between amorphous silica and largely crystalline hafnia", "design": {"dopant": "Mo", "codopant": "Dy", "share": 25}, "added_cations_1e14_per_cm2": {"Dy": 1.81, "Mo": 5.44}, "method": "Learned potentials made this structure. NEP89 quenched the two films, and PET-MAD relaxed them, and then, with every mass set to 25 u, melted the middle of the stack at 5000 K, held it at 3200 K for 4.5 ps, cooled it to 1400 K in 9 ps and then to 100 K, and relaxed it. r²SCAN in our DFT code at 500 eV (PAW, Γ point, dipole correction) then relaxed it for up to 12 steps, towards 0.12 eV/Å. Atoms tagged 0 stayed where the potentials put them, and those tagged 2 moved as one body. The undoped stacks' and crystalline oxides' values were calculated beforehand in our DFT code, with the same PAW files. A threshold shift is the vacuum step of a blank, which is the same stack with a layer of HfO₂, less this stack's. The learned potential is poor for open 4f shells, so it melted Y in place of Dy, and only the DFT relaxation tells the two apart. There Dy is trivalent, with its 4f electrons held in the core, so their levels are left out of the gap.", "check_against_measurements": "This method missed its check: for six elements, differences between mean shifts were 0.32 V off, where 0.25 was allowed and predicting no change gives 0.44. That supports a large change's direction, and not its size. The other quantities are unchecked. Measured with Dy alone, in other stacks: about −0.25 V from a 1 nm cap, of which an unknown share reached the interface (Van Elshocht et al., Journal of Vacuum Science and Technology B 27, 209, 2009). No measured shift was compared for Mo.", "limits": "There is no silicon channel, gate metal or fixed charge, and the layer was put at the interface by hand. The potentials have no explicit long-range electrostatics. PET-MAD's energies favour large dipoles more than r²SCAN's do, so it probably exaggerates differences between layers. The slab's free faces can set its gap. The melt's height is fixed by an assumed volume for each oxide, which the added thickness mostly repeats.", "note": "This is one small glass. Its step scatters from glass to glass by 0.6 to 1.2 V, depending on the layer, so only the mean of many is a prediction. A state's shares are as our DFT code divides it among the atoms, and another division would give other shares.", "caution": "Some of these results are doubtful; see the notes after them.", "zero_of_the_shifts": "The blank only adds HfO₂ to HfO₂, which should shift nothing, yet its vacuum step lies 0.26 ± 0.05 V from that of the stack with no layer, for an unknown cause. So the zero of these shifts is unsure by about that much, and those from the blank were mostly more negative than the measured ones. This layer's mean shift is negative from the blank and positive from the stack with no layer, so the calculation doesn't show which way it moves a threshold.", "threshold_shift_of_all_cells_V": {"mean": -0.153, "standard_error": 0.077, "cells": 123, "mean_from_the_stack_with_no_layer": 0.105}, "r2SCAN": {"vacuum_step_hafnia_less_silica_eV": -2.548, "slab_gap_eV": 1.926, "highest_filled_state_shares": {"O": 0.96, "Si": 0.03, "Hf": 0.0, "Mo": 0.01, "Dy": 0.01}, "lowest_empty_state_shares": {"O": 0.38, "Si": 0.01, "Hf": 0.02, "Mo": 0.58, "Dy": 0.0}, "threshold_shift_V": 1.377, "largest_force_left_eV_per_angstrom": 0.167, "dopants": {"Dy": {"effective_coordination_number": 4.99, "oxygen_bond_angstrom": 2.236, "share_of_its_oxygens_on_Si": 0.36, "share_of_its_oxygens_on_Hf": 0.09}, "Mo": {"effective_coordination_number": 3.71, "oxygen_bond_angstrom": 1.764, "share_of_its_oxygens_on_Si": 0.21, "share_of_its_oxygens_on_Hf": 0.29}}, "Si_O_Si_bridges": 43, "oxygens_on_one_Si": 10, "O_O_bonds": 0}, "structure_from_the_learned_potentials": {"cell_angstrom": [10.5, 10.5, 30.0], "elements": "O O O O O Si Si O O O O O O O Si O O Si O O O Si Si Si Si O O Si O O O Si O Si O O O O O O O Si O O O Si O Si O O Si Si O O Si O Si O O Si Si O O O Si O Si O O Si O Si Hf Hf Hf Hf Hf O O O O Hf O O Hf O Hf Hf Hf O O O O Hf O Hf O O O O O O O O O O O O O O O Hf Hf O Hf O Hf O O O Hf O Hf O O O O Hf O Hf O Hf Hf Hf O O O O O O O O O Hf Mo O Mo O O O O O O Mo O O O O Mo O O O Dy O Dy O O O O O Mo Mo O", "tags": "11101111001111100001111010001011000001101101100001000001001011000110000121212121212221212211122211122221221121121221221211112211111121221221221111111111111111111111111111111", "positions_angstrom": [[7.111, 9.169, 11.457], [2.144, 7.542, 10.199], [2.277, 4.508, 9.804], [6.349, 4.383, 5.565], [6.858, 9.135, 8.833], [6.039, 8.428, 12.39], [2.752, 3.065, 10.473], [6.309, 2.591, 10.009], [3.03, 7.819, 5.918], [0.044, 4.913, 8.296], [0.036, 0.343, 9.63], [7.919, 5.268, 10.834], [0.653, 0.314, 12.278], [5.249, 4.922, 11.005], [4.224, 4.443, 15.104], [4.617, 9.996, 6.086], [5.6, 1.878, 5.572], [1.66, 4.864, 8.352], [2.139, 3.711, 7.32], [7.006, 4.968, 16.36], [8.77, 0.283, 14.149], [7.321, 1.881, 11.05], [2.442, 8.817, 9.295], [7.954, 4.515, 5.83], [6.48, 5.932, 10.766], [3.749, 8.804, 8.267], [10.024, 2.492, 7.251], [2.183, 3.877, 5.699], [6.533, 1.204, 12.397], [4.959, 3.397, 7.645], [5.02, 3.244, 15.932], [9.039, 4.109, 11.052], [3.728, 3.622, 5.269], [8.817, 10.15, 5.966], [9.662, 0.844, 5.234], [1.021, 2.878, 5.104], [1.15, 9.013, 8.264], [3.279, 6.039, 12.527], [6.385, 6.655, 9.312], [2.187, 6.271, 7.757], [10.367, 4.804, 11.507], [4.227, 4.8, 12.274], [5.723, 0.973, 8.044], [9.19, 8.738, 9.78], [2.436, 10.139, 10.287], [6.803, 7.678, 8.117], [1.872, 5.429, 5.29], [10.202, 9.527, 8.748], [5.679, 7.827, 6.948], [0.143, 2.901, 13.837], [5.149, 3.364, 6.017], [10.038, 2.383, 5.623], [9.385, 9.998, 7.467], [8.171, 4.303, 7.445], [5.798, 0.552, 6.462], [3.81, 2.24, 9.579], [9.48, 3.697, 8.193], [8.848, 3.365, 5.083], [8.277, 2.895, 11.866], [4.233, 8.568, 6.752], [7.801, 9.563, 10.062], [9.151, 3.236, 9.662], [7.244, 10.468, 6.082], [8.555, 5.945, 5.313], [9.135, 7.288, 6.032], [1.479, 2.147, 10.645], [5.222, 2.306, 8.827], [8.223, 7.359, 7.391], [0.26, 7.228, 6.21], [1.817, 6.752, 6.246], [8.934, 8.699, 5.231], [1.147, 0.56, 10.786], [0.927, 1.356, 24.48], [5.072, 4.765, 20.72], [3.521, 3.106, 23.395], [10.369, 8.525, 20.839], [8.77, 6.606, 23.372], [4.712, 0.916, 19.208], [2.405, 4.855, 23.1], [6.638, 4.872, 19.056], [7.65, 4.857, 23.088], [9.829, 1.273, 20.731], [4.892, 3.11, 24.869], [7.334, 10.1, 24.906], [6.186, 1.354, 24.492], [3.753, 10.25, 21.298], [3.522, 6.608, 23.393], [7.895, 3.221, 19.433], [8.768, 10.106, 23.371], [2.078, 3.104, 24.917], [1.436, 4.693, 19.174], [3.64, 6.507, 21.2], [2.7, 3.936, 14.947], [6.187, 4.856, 24.489], [10.136, 3.106, 24.847], [0.931, 4.853, 24.482], [2.322, 1.974, 18.741], [6.349, 9.604, 20.678], [5.003, 4.482, 13.687], [4.931, 1.362, 22.91], [4.932, 8.356, 22.909], [7.335, 6.606, 24.903], [2.077, 6.606, 24.909], [9.039, 9.972, 21.327], [7.651, 8.355, 23.085], [10.179, 1.359, 22.891], [9.016, 3.225, 21.267], [3.7, 3.09, 21.231], [10.179, 8.36, 22.892], [0.915, 10.406, 20.477], [0.983, 2.038, 16.122], [6.188, 8.353, 24.487], [5.876, 1.025, 20.864], [7.335, 3.107, 24.905], [0.93, 8.357, 24.48], [4.166, 5.352, 18.931], [3.52, 10.109, 23.392], [4.891, 10.109, 24.864], [6.68, 7.381, 18.178], [2.076, 10.106, 24.913], [2.454, 6.424, 19.361], [8.952, 6.928, 21.269], [5.609, 5.9, 17.546], [3.664, 8.081, 14.975], [10.138, 6.607, 24.847], [4.891, 6.608, 24.869], [7.76, 1.285, 20.079], [4.999, 8.254, 20.868], [9.529, 6.993, 16.36], [0.877, 2.924, 17.823], [9.455, 8.152, 18.964], [0.127, 4.623, 20.773], [8.768, 3.107, 23.372], [2.552, 1.485, 20.562], [2.403, 1.358, 23.097], [10.179, 4.854, 22.894], [7.51, 2.531, 17.501], [2.406, 8.36, 23.099], [4.929, 4.861, 22.909], [3.902, 8.284, 19.102], [10.135, 10.112, 24.846], [7.65, 1.355, 23.094], [6.258, 3.12, 20.764], [7.874, 6.598, 19.597], [10.389, 8.095, 17.282], [1.489, 7.428, 17.861], [0.852, 4.108, 14.879], [4.343, 5.75, 16.026], [6.219, 6.6, 20.853], [7.926, 3.056, 14.653], [0.665, 5.596, 14.04], [5.434, 9.65, 16.988], [6.491, 9.071, 13.873], [4.221, 9.931, 18.114], [9.829, 2.298, 18.899], [9.145, 4.979, 19.415], [6.302, 6.888, 12.097], [2.738, 0.005, 14.176], [3.092, 8.874, 13.603], [1.528, 8.195, 13.172], [0.964, 2.71, 21.017], [7.97, 0.654, 10.234], [1.331, 6.38, 11.783], [6.371, 1.072, 15.285], [0.597, 0.695, 14.387], [2.804, 10.21, 17.259], [0.222, 4.472, 16.538], [0.984, 6.737, 20.715], [0.067, 9.54, 16.334], [4.494, 8.871, 12.287], [7.072, 0.324, 13.913], [6.895, 3.221, 15.98], [3.361, 3.462, 11.913]]}, "structure_after_r2SCAN": {"cell_angstrom": [10.5, 10.5, 30.0], "elements": "O O O O O Si Si O O O O O O O Si O O Si O O O Si Si Si Si O O Si O O O Si O Si O O O O O O O Si O O O Si O Si O O Si Si O O Si O Si O O Si Si O O O Si O Si O O Si O Si Hf Hf Hf Hf Hf O O O O Hf O O Hf O Hf Hf Hf O O O O Hf O Hf O O O O O O O O O O O O O O O Hf Hf O Hf O Hf O O O Hf O Hf O O O O Hf O Hf O Hf Hf Hf O O O O O O O O O Hf Mo O Mo O O O O O O Mo O O O O Mo O O O Dy O Dy O O O O O Mo Mo O", "tags": "11101111001111100001111010001011000001101101100001000001001011000110000121212121212221212211122211122221221121121221221211112211111121221221221111111111111111111111111111111", "positions_angstrom": [[7.26, 9.075, 11.57], [2.128, 7.556, 10.227], [2.201, 4.502, 9.84], [6.349, 4.383, 5.565], [6.835, 9.081, 8.935], [6.183, 8.171, 12.383], [2.72, 3.064, 10.508], [6.255, 2.473, 10.09], [3.03, 7.819, 5.918], [0.044, 4.913, 8.296], [0.065, 0.322, 9.653], [7.903, 5.067, 10.552], [0.852, 0.002, 12.218], [5.192, 4.893, 10.82], [4.812, 4.062, 14.958], [4.617, 9.996, 6.086], [5.6, 1.878, 5.572], [1.66, 4.864, 8.352], [2.139, 3.711, 7.32], [7.641, 4.413, 16.367], [9.081, -0.253, 13.781], [7.294, 1.776, 11.115], [2.449, 8.803, 9.276], [7.954, 4.515, 5.83], [6.508, 5.796, 10.602], [3.749, 8.804, 8.267], [10.024, 2.492, 7.251], [2.183, 3.877, 5.699], [6.67, 1.014, 12.495], [4.959, 3.397, 7.645], [5.78, 2.812, 15.399], [9.031, 3.999, 11.012], [3.728, 3.622, 5.269], [8.817, 10.15, 5.966], [9.662, 0.844, 5.234], [1.021, 2.878, 5.104], [1.15, 9.013, 8.264], [3.438, 6.156, 12.456], [6.356, 6.591, 9.218], [2.187, 6.271, 7.757], [10.264, 4.763, 11.606], [4.3, 4.846, 12.18], [5.723, 0.973, 8.044], [9.222, 8.701, 9.777], [2.536, 10.167, 10.178], [6.803, 7.678, 8.117], [1.872, 5.429, 5.29], [10.202, 9.527, 8.748], [5.679, 7.827, 6.948], [0.82, 2.345, 13.75], [5.149, 3.364, 6.017], [10.038, 2.383, 5.623], [9.385, 9.998, 7.467], [8.171, 4.303, 7.445], [5.798, 0.552, 6.462], [3.781, 2.293, 9.585], [9.48, 3.697, 8.193], [8.848, 3.365, 5.083], [8.241, 2.844, 11.87], [4.233, 8.568, 6.752], [7.841, 9.5, 10.111], [9.27, 3.122, 9.653], [7.244, 10.468, 6.082], [8.555, 5.945, 5.313], [9.135, 7.288, 6.032], [1.504, 2.093, 10.763], [5.204, 2.295, 8.837], [8.223, 7.359, 7.391], [0.26, 7.228, 6.21], [1.817, 6.752, 6.246], [8.934, 8.699, 5.231], [1.235, 0.484, 10.761], [1.605, 0.79, 24.436], [5.739, 4.22, 20.674], [4.2, 2.54, 23.352], [11.04, 7.968, 20.798], [9.448, 6.04, 23.328], [5.336, 0.381, 19.194], [3.083, 4.289, 23.056], [7.292, 4.345, 19.042], [8.328, 4.291, 23.044], [10.488, 0.714, 20.668], [5.57, 2.544, 24.825], [8.013, 9.534, 24.862], [6.865, 0.788, 24.448], [4.405, 9.65, 21.257], [4.201, 6.042, 23.349], [8.534, 2.666, 19.384], [9.446, 9.54, 23.327], [2.757, 2.538, 24.873], [2.085, 4.142, 19.126], [4.301, 5.959, 21.161], [3.32, 3.43, 15.02], [6.865, 4.29, 24.445], [10.815, 2.54, 24.803], [1.609, 4.287, 24.438], [2.968, 1.428, 18.657], [7.009, 9.055, 20.664], [5.228, 4.473, 13.46], [5.61, 0.796, 22.866], [5.61, 7.79, 22.865], [8.014, 6.04, 24.859], [2.756, 6.04, 24.865], [9.718, 9.407, 21.285], [8.329, 7.789, 23.041], [10.857, 0.793, 22.847], [9.688, 2.653, 21.23], [4.368, 2.52, 21.185], [10.858, 7.794, 22.848], [1.579, 9.842, 20.4], [1.483, 1.378, 16.082], [6.866, 7.787, 24.443], [6.542, 0.479, 20.821], [8.013, 2.541, 24.861], [1.609, 7.791, 24.436], [4.818, 4.795, 18.902], [4.198, 9.543, 23.348], [5.569, 9.543, 24.82], [7.369, 6.845, 18.148], [2.754, 9.54, 24.869], [3.091, 5.858, 19.305], [9.622, 6.371, 21.238], [6.272, 5.381, 17.533], [3.782, 7.452, 14.919], [10.816, 6.041, 24.803], [5.569, 6.042, 24.825], [8.419, 0.728, 20.052], [5.638, 7.722, 20.821], [10.166, 6.4, 16.35], [1.49, 2.329, 17.71], [10.091, 7.591, 18.944], [0.787, 4.053, 20.716], [9.446, 2.541, 23.328], [3.221, 0.929, 20.466], [3.082, 0.792, 23.053], [10.857, 4.288, 22.85], [7.919, 1.983, 17.545], [3.084, 7.794, 23.055], [5.608, 4.295, 22.866], [4.598, 7.73, 19.016], [10.813, 9.546, 24.802], [8.329, 0.789, 23.05], [6.929, 2.576, 20.738], [8.53, 6.049, 19.576], [11.001, 7.53, 17.26], [2.127, 6.91, 17.846], [1.478, 3.574, 14.786], [5.0, 5.247, 16.026], [6.871, 6.064, 20.826], [8.845, 2.504, 14.831], [1.272, 5.046, 13.942], [6.174, 9.141, 16.972], [6.64, 8.69, 13.901], [4.917, 9.39, 18.054], [10.448, 1.75, 18.835], [9.791, 4.419, 19.389], [6.525, 6.675, 11.99], [3.016, -0.602, 14.103], [3.231, 8.242, 13.533], [1.503, 7.838, 13.257], [1.629, 2.138, 20.947], [7.984, 0.587, 10.274], [1.374, 6.208, 11.716], [7.017, 0.634, 15.295], [0.922, 0.108, 14.319], [3.543, 9.652, 17.133], [0.857, 3.897, 16.464], [1.653, 6.177, 20.683], [0.564, 8.984, 16.323], [4.647, 8.578, 12.239], [7.376, -0.111, 13.784], [7.574, 2.672, 15.929], [3.297, 3.58, 11.932]]}, "notes_on_the_results": {"known_limit": "Where our DFT code holds a lanthanide's 4f shell in the core, it uses pslibrary's PAW files with an added f projector. That projector was set by agreement with VASP, so a repeat in VASP isn't wholly independent. "}, "run_times": ["melt and quench of 2 cells with the learned potential PET-MAD, 64 runs (173 atoms): 3,286 to 8,444 s each on 4 vCPUs (AMD EPYC, Intel Xeon).", "r²SCAN relaxation in our DFT code, 126 runs (173 atoms): 131 to 970 s each on 16 vCPUs (AMD EPYC, Intel Xeon).", "HSE06 single point in our DFT code, 4 runs (173 atoms): 811 to 1,374 s each on 16 vCPUs (AMD EPYC, Intel Xeon)."]}